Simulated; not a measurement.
{"formula": "Ca2Pt4Ge3", "space_group": "Cmce", "property": "band gap", "method": {"name": "HSE06, without phonons or spin–orbit coupling", "program": "dft", "known_error": "In our tests HSE06 closed several narrow gaps, of up to 0.3 eV, and an optical one of 0.75 eV. A zero can also be false where the real crystal has a lower symmetry."}, "structure": {"cell": {"a": 5.734, "b": 15.266, "c": 7.364}, "sites": [["Ca", "8f", 0, 0.1016, 0.4037], ["Pt", "8e", 0.25, 0.4318, 0.25], ["Pt", "8f", 0, 0.1796, 0.02], ["Ge", "4a", 0, 0, 0], ["Ge", "8e", 0.25, 0.2629, 0.25]], "relaxed_in": "r²SCAN", "starting_structure": "a calculated one from the Alexandria database"}, "values": {"band_gap_eV": 0.0, "band_gap_with_spin_orbit_eV": null}, "ground_state": {"method": "r²SCAN", "program": "dft", "energy_above_hull_meV_per_atom": 49, "band_gap_eV": 0.0, "band_gap_with_spin_orbit_eV": 0.0, "magnetic_order": "none"}, "notes_on_the_results": {"notes": ["HSE06 with spin–orbit coupling wasn't run, since so plain a metal would have no gap with it either."]}, "run_times": {"this_property": ["HSE06 single point with band energies (18 atoms, 48 k-points, bands at 9 k-points): 91 s on 16 vCPUs (Intel Xeon)."]}}